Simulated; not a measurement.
{"film": "amorphous In–Ga–Zn oxide (In:Ga:Zn = 2:1:1)", "defect": "one added H", "method": "Plane-wave PAW DFT in VASP 6.6.1, with the potentials In_d, Ga_d_GW, Zn, O and H, at 450 eV, in a periodic amorphous cell of about 72 metal atoms, made self-consistent at the one k-point (¼, ¼, ¼). Each run begins with a rough one in PBEsol, which in a charged cell gives a BRMIX warning, as it starts from neutral atoms. Every run is a single point at a structure that r²SCAN relaxed in our DFT code, in a cell that a learned potential had quenched. A defect's structure is a minimum from a search about one site. It needn't be the lowest there, nor its charge the stable one. The cell has one defect for about 100 O, and a uniform background cancels any charge. Its O are matched to the perfect film's by the least movement, which also names any vacant site, and a distance from the defect is from the nearest of that site and its H. r²SCAN and LAK are meta-GGAs, and HSE06 is a screened hybrid. A quadrupole coupling, as NMR sees it, is C_Q = eQV_zz/h, where V_zz is the largest principal value in size of the electric field gradient at the nucleus, with the atoms at rest and no spin. η is that tensor's asymmetry, from 0 to 1, and near 1 the sign of C_Q means little. Q is 2.85783 for ²H, −25.58 for ¹⁷O, 772 for ¹¹⁵In, 107 for ⁷¹Ga and 122 for ⁶⁷Zn, in mb (Pyykkö, Mol. Phys. 116, 1328, 2018), the last good to 8%. The cores are frozen, so their polarisation is left out. The atoms described are any H, any hydroxyl's O, the nearest metal to any H on metal and, where electrons are trapped, the nearby metal or pair of metals whose spheres gain most s electrons in r²SCAN. Beside an H, those must also match the metals that hold the electrons in our DFT code. If that leaves no O or no metal, the most changed one is added, which is that within 4 Å whose 1s level the defect moves most, up or down. In, Ga and Zn count as bonded to O within 2.65, 2.35 and 2.5 Å, and to H within 2.45, 2.2 and 2.25, and H to O within 1.3.", "film's_making": "The film is modelled by 8 cubic, periodic and stoichiometric cells of 171 atoms, with no surface and no hydrogen of their own. A learned potential cooled each from a melt, at 10 K/ps from 1,900 to 700 K, at no pressure. r²SCAN relaxed the cells to zero pressure, though a cube keeps a shear stress of about 1 GPa, and aged them: it put a vacancy (neutral, and +2) or a proton at each O, or a hydride beside each metal atom, relaxed, undid that and relaxed again, and kept any form that was over 0.04 eV lower with no O–O or metal–metal bond. A wider search can still find lower ones. A sputtered or ALD film isn't made so, and its structure may differ.", "known_errors": "Against PySCF's r²SCAN with all electrons in 11 small molecules, the gradients at In, Ga and Zn were on average 10 to 12% too small with the usual potentials, and 2 to 4% with semicore ones, which free the next s and p shells. With either they were about 4% too small at O, and 3% too large at H. In four cells of amorphous InGaZnO₄, semicore potentials raised In's by 10%, Ga's by 9% and Zn's by 4%. No value here is corrected for that. In five defects' cells with the usual potentials, a cutoff of 600 eV or four k-points moved an element's in r²SCAN by under 1% on average. No larger cell was tried, and no second code has repeated a film.", "lab_check": "Against seven measured couplings of Zn, Ga and O in crystalline oxides and hydroxides, r²SCAN's median miss was 20%, which misses our bar of 15%, LAK's 20% and HSE06's 18%. r²SCAN's were 20 to 26% too small at three Ga, 43% at the one Zn, and up to 17% too large at three O. With semicore potentials, which we tried afterwards, its median miss was 18%. We found none at In or H, or in a film.", "series": "Quadrupole couplings: added H atoms in amorphous In–Ga–Zn oxide (In:Ga:Zn = 2:1:1)", "cell": {"name": "cell 6, site 131", "atoms_with_no_defect": "In36 Ga18 Zn18 O99", "side_Å": 13.0, "film's_density_g/cm³": 6.1}, "charge": "−1", "hydrogen_is": "H on metal", "atoms_within_4_Å_of_the_defect_or_described_below,_by_their_numbers_in_this_cell,_xyz_in_Å": "H 171: 0.00 0.00 0.00; Ga 53: 0.29 -1.28 0.80; In 7: -1.59 0.07 -1.69; O 128: -0.92 1.96 -1.06; O 158: -2.34 -0.60 0.46; O 147: 0.62 -0.77 -2.38; O 121: 2.02 -0.83 1.42; O 79: 2.48 0.89 -1.05; In 32: 1.08 2.33 -1.34; O 168: -0.26 -2.90 0.05; O 117: -0.34 -1.64 2.53; In 25: -1.88 -0.04 2.52; O 142: 1.37 2.74 0.97; In 11: 2.90 1.19 0.98; O 131: -0.29 1.02 3.15; O 169: -1.96 -2.07 -1.95; In 19: 0.02 -2.71 -2.15; In 1: -2.56 -2.74 0.21; Ga 42: -2.02 3.18 -0.25; In 10: 2.90 -0.63 -2.44; O 91: 2.89 -2.38 -1.26; O 159: -1.85 3.12 1.59", "about_this_form": ["This form came from a search for H on metal, which usually isn't the lowest at this charge: in r²SCAN a hydroxyl beside a metal–metal bond is often lower.", "The film doesn't go back once this defect is undone, so its changes include a lasting rearrangement."], "nuclei": [{"nucleus": "²H of atom 171", "is": "an H on metal", "neighbours_(and_how_many_O_each_metal_has)": "Ga at 1.54 Å (3 O), In at 2.32 Å (6 O); nearest O at 2.41 and 2.46 Å", "C_Q_MHz": {"r²SCAN": 0.083, "LAK": 0.087, "HSE06": 0.083}, "η": {"r²SCAN": 0.17, "LAK": 0.17, "HSE06": 0.18}}, {"nucleus": "¹⁷O of atom 168", "is": "the most changed O within 4 Å", "neighbours_(and_how_many_O_each_metal_has)": "Ga at 1.87 Å (3 O), Zn at 2.02 Å (4 O), In at 2.22 Å (5 O), In at 2.31 Å (6 O)", "from_the_defect_Å": 2.91, "in_the_perfect_film": "Ga at 1.90 Å (5 O), Zn at 1.95 Å (4 O), In at 2.18 Å (5 O), In at 2.25 Å (6 O)", "moved_from_there_Å": 0.21, "in_the_perfect_film_in_r²SCAN": {"C_Q_MHz": -2.68, "η": 0.65}, "C_Q_MHz": {"r²SCAN": -3.15, "LAK": -3.07, "HSE06": -3.15}, "η": {"r²SCAN": 0.35, "LAK": 0.35, "HSE06": 0.38}}, {"nucleus": "⁷¹Ga of atom 53", "is": "the nearest metal to an H on metal", "neighbours": "O at 1.87, 1.87 and 1.89 Å; H at 1.54 Å; nearest metal In at 3.00 Å", "from_the_defect_Å": 1.54, "in_the_perfect_film": "O at 1.90, 1.94, 1.94, 1.97 and 2.00 Å; nearest metal In at 2.94 Å", "moved_from_there_Å": 0.26, "in_the_perfect_film_in_r²SCAN": {"C_Q_MHz": 17.0, "η": 0.32}, "C_Q_MHz": {"r²SCAN": 28.9, "LAK": 29.0, "HSE06": 29.5}, "η": {"r²SCAN": 0.97, "LAK": 0.97, "HSE06": 0.97}}], "other_atoms_within_4_Å": {"columns": "the atom (and its neighbours), its distance from the defect in Å, C_Q in MHz in the perfect film in r²SCAN, the same here in r²SCAN, LAK and HSE06, and η here in r²SCAN", "rows": ["In 7 (6 O and 1 H, was 6 O) 2.32 130 168 168 177 0.79", "O 128 (In2Ga) 2.41 5.54 5.96 5.52 6.24 0.16", "O 158 (In3Zn, was In3Ga) 2.46 1.34 2.67 2.54 2.81 0.28", "O 147 (In4, was In2Ga) 2.58 2.92 1.97 1.88 2.02 0.81", "O 121 (In3Ga) 2.61 -2.36 -2.58 -2.56 -2.58 0.55", "O 79 (In3) 2.84 4.54 5.63 5.27 5.87 0.11", "In 32 (5 O) 2.90 243 217 215 226 0.52", "O 117 (In3Ga) 3.03 3.53 4.07 3.86 4.25 0.34", "In 25 (5 O) 3.15 314 -361 -356 -381 0.74", "O 142 (In4) 3.21 -3.11 2.88 2.65 3.11 0.89", "In 11 (5 O, was 6 O) 3.28 -128 -197 -197 -206 0.80", "O 131 (In3) 3.33 3.06 3.70 3.34 3.97 0.55", "O 169 (In4) 3.45 -1.86 1.53 1.45 1.61 0.89", "In 19 (5 O) 3.46 258 -308 -306 -326 0.54", "In 1 (6 O) 3.75 161 191 189 201 0.15", "Ga 42 (4 O) 3.77 11.7 11.5 11.4 11.9 0.35", "In 10 (6 O, was 5 O) 3.84 227 -162 -161 -173 0.34", "O 91 (In2Zn) 3.95 -2.75 -2.49 -2.29 -2.71 0.87", "O 159 (InGa2) 3.96 3.90 4.08 3.74 4.32 0.48"]}, "run_times": ["r²SCAN ground state, with core levels and field gradients, in VASP, 2 runs (171 to 172 atoms): 719 to 903 s each on 16 vCPUs (AMD EPYC).", "LAK ground state, with core levels and field gradients, in VASP (172 atoms): 766 s on 16 vCPUs (AMD EPYC).", "HSE06 ground state, with core levels and field gradients, in VASP (172 atoms): 2,650 s on 16 vCPUs (AMD EPYC)."]}